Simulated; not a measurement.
{"material": "amorphous Al₀.₆Hf₀.₄O₁.₇ on GaP", "family": "amorphous insulators on silicon, germanium and other cubic channels", "design": {"channel": "GaP", "host": "Al", "guest": "Hf", "share": 0.4, "nitrogen": 0}, "what": "one cell of amorphous Al₀.₆Hf₀.₄O₁.₇", "formula": "Al24Hf16O68", "method": "Quenched from the melt with the learned potential PET-MAD, which also gave the vibrations, and relaxed with its cell in r²SCAN (our DFT code). The gap with vibrations is from one snapshot, so its difference from the gap at rest is noisy. A gap is at Γ. It passes over one filled level for every 20 anions, and up to as many empty ones that are spread over fewer than ten atoms. The optical permittivity is from r²SCAN in VASP.", "check_against_measurements": {"summary": "This method failed its check, against internal photoemission from one group on 12 channels and photoemission from seven groups on silicon. Between channels, a change in the insulator's conduction edge over the channel's valence edge was 0.68 eV off (root mean square), where 0.5 was allowed and predicting no change gives 0.70. A change of insulator was 0.69 eV off for electrons, against 0.64, and 0.87 for holes, against 0.92. Without silica, both were about twice as far off as predicting no change. Against internal photoemission, the conduction edges of insulators other than silica lay 0.5 eV too low on silicon, on average, and 0.5 eV too high on germanium. Barriers for holes were 0.7 eV too high on average, and Al₂O₃'s and HfO₂'s on silicon 0.9 to 2.3 eV too high. Nine of the alloy channels weren't compared, SiGe among them. The channel's gap, which the barrier for electrons subtracts, is unchecked, as are the density, the permittivity and the bonds.", "properties": {}}, "caveats": ["By our own rule, a cell is partly crystallised if its cations' strongest Bragg peak is over half a perfect crystal's. Glassy ones have 0.15 to 0.4 of it, and some lie between.", "The hybrid's gaps of these glasses can miss those of real films by about 2 eV either way. Silica's is 9.9 eV against a measured 8.9 (Afanas'ev and Stesmans, 2000)."], "quench_ps": 14.7, "partly_crystallised": false, "density_g_cm3": 6.014, "optical_permittivity_zz": 3.375, "gap_ev": {"r2scan": 4.835, "hse06": 5.924, "dielectric_dependent_pbe0": 7.135, "dielectric_dependent_pbe0_with_vibrations": 6.744}, "cations": {"Al": {"anions_around": 4.542, "median_bond_angstrom": 1.802}, "Hf": {"anions_around": 6.688, "median_bond_angstrom": 2.127}}, "largest_force_left_ev_angstrom": 0.021, "structure_from_learned_potential": {"lattice_angstrom": [[10.849, 0.0, 0.0], [0.0, 10.849, 0.0], [0.0, 0.0, 10.849]], "sites_fractional": [["Al", 0.5387, 0.4618, 0.0996], ["O", 0.5795, 0.9146, 0.8893], ["O", 0.0894, 0.5808, 0.3862], ["Al", 0.6275, 0.827, 0.0221], ["Hf", 0.3074, 0.0044, 0.9258], ["O", 0.8715, 0.5772, 0.1113], ["O", 0.2, 0.622, 0.9608], ["Hf", 0.2727, 0.2277, 0.4832], ["O", 0.9159, 0.0701, 0.3209], ["O", 0.9957, 0.7555, 0.9497], ["O", 0.3925, 0.9983, 0.095], ["O", 0.4319, 0.6173, 0.8444], ["O", 0.1272, 0.9144, 0.2822], ["O", 0.2997, 0.2254, 0.6718], ["Hf", 0.2176, 0.8834, 0.625], ["Al", 0.4311, 0.6397, 0.5179], ["Hf", 0.7384, 0.0097, 0.2723], ["O", 0.6854, 0.1353, 0.9061], ["Al", 0.6541, 0.2488, 0.7888], ["Al", 0.145, 0.1672, 0.7025], ["O", 0.2071, 0.5893, 0.6973], ["Al", 0.3753, 0.6689, 0.9981], ["Al", 0.8502, 0.5854, 0.569], ["Hf", 0.5456, 0.1221, 0.0851], ["O", 0.5993, 0.5411, 0.2237], ["O", 0.2339, 0.1453, 0.3016], ["O", 0.4307, 0.1557, 0.9275], ["Hf", 0.0568, 0.6156, 0.8153], ["O", 0.8805, 0.3064, 0.012], ["O", 0.8614, 0.6041, 0.8155], ["O", 0.1811, 0.517, 0.2004], ["O", 0.0252, 0.462, 0.9228], ["Al", 0.1371, 0.231, 0.2023], ["Al", 0.423, 0.854, 0.1703], ["O", 0.0939, 0.0126, 0.7047], ["Hf", 0.4661, 0.8022, 0.7721], ["O", 0.054, 0.299, 0.748], ["O", 0.6136, 0.9293, 0.1466], ["O", 0.85, 0.5931, 0.4018], ["Hf", 0.6719, 0.5092, 0.3798], ["Al", 0.3355, 0.5188, 0.7584], ["O", 0.6021, 0.9082, 0.6456], ["Al", 0.0048, 0.9934, 0.2089], ["Al", 0.8222, 0.1572, 0.9976], ["Hf", 0.0568, 0.2701, 0.9348], ["Hf", 0.8828, 0.2521, 0.383], ["O", 0.0011, 0.5462, 0.6264], ["Al", 0.2346, 0.4716, 0.0459], ["O", 0.8138, 0.3923, 0.2873], ["O", 0.8991, 0.3541, 0.5263], ["Hf", 0.1891, 0.7305, 0.3035], ["Al", 0.366, 0.2639, 0.8201], ["Al", 0.2564, 0.9912, 0.3443], ["O", 0.3899, 0.5169, 0.0661], ["Al", 0.0427, 0.362, 0.5952], ["O", 0.7315, 0.1456, 0.4249], ["O", 0.9433, 0.1042, 0.9037], ["O", 0.043, 0.3308, 0.2945], ["O", 0.5041, 0.7409, 0.0768], ["O", 0.4505, 0.168, 0.4728], ["O", 0.7625, 0.7566, 0.9795], ["O", 0.2524, 0.018, 0.5034], ["O", 0.7512, 0.3756, 0.7981], ["O", 0.5497, 0.111, 0.2751], ["O", 0.3419, 0.3455, 0.3453], ["O", 0.0862, 0.7916, 0.742], ["O", 0.3464, 0.8147, 0.9154], ["O", 0.8065, 0.74, 0.6135], ["O", 0.516, 0.3005, 0.1458], ["O", 0.8195, 0.9095, 0.7964], ["Hf", 0.9614, 0.5127, 0.265], ["O", 0.5884, 0.3584, 0.4093], ["O", 0.182, 0.317, 0.0705], ["Hf", 0.8237, 0.4738, 0.9532], ["Hf", 0.5952, 0.0683, 0.5138], ["O", 0.1979, 0.1534, 0.8691], ["O", 0.1844, 0.4209, 0.5139], ["O", 0.3203, 0.6057, 0.4035], ["O", 0.6607, 0.128, 0.6799], ["O", 0.7399, 0.1338, 0.1317], ["O", 0.8763, 0.8968, 0.1622], ["O", 0.4461, 0.5201, 0.6332], ["O", 0.5814, 0.6751, 0.4679], ["O", 0.0477, 0.1246, 0.1207], ["O", 0.3609, 0.8686, 0.3205], ["O", 0.6282, 0.6959, 0.7677], ["Al", 0.8946, 0.7446, 0.085], ["Al", 0.1408, 0.5974, 0.5442], ["O", 0.638, 0.4875, 0.9691], ["O", 0.0463, 0.7198, 0.1733], ["O", 0.6718, 0.9123, 0.4215], ["O", 0.7072, 0.511, 0.5961], ["Al", 0.6713, 0.795, 0.5372], ["O", 0.2886, 0.4023, 0.8629], ["Al", 0.6776, 0.9957, 0.7835], ["Al", 0.4937, 0.2673, 0.3195], ["Hf", 0.6063, 0.5055, 0.749], ["Al", 0.2368, 0.4709, 0.352], ["O", 0.0948, 0.2067, 0.5431], ["O", 0.157, 0.7616, 0.4972], ["O", 0.3493, 0.961, 0.7461], ["O", 0.379, 0.7662, 0.6104], ["Al", 0.7808, 0.7457, 0.7949], ["O", 0.1412, 0.9246, 0.9834], ["O", 0.5158, 0.3321, 0.7783], ["Hf", 0.0051, 0.9326, 0.8465], ["Al", 0.1436, 0.7633, 0.0388], ["O", 0.2831, 0.7559, 0.1336]]}, "structure_after_r2scan": {"lattice_angstrom": [[10.982, 0.203, -0.055], [0.203, 10.805, 0.114], [-0.055, 0.114, 10.69]], "sites_fractional": [["Al", 0.5394, 0.4556, 0.104], ["O", 0.5755, 0.9155, 0.8831], ["O", 0.0833, 0.582, 0.3865], ["Al", 0.6275, 0.8291, 0.022], ["Hf", 0.303, 0.0045, 0.9297], ["O", 0.8723, 0.5779, 0.1161], ["O", 0.2019, 0.6233, 0.958], ["Hf", 0.27, 0.2224, 0.4845], ["O", 0.9343, 0.0771, 0.3048], ["O", 0.9935, 0.7547, 0.9457], ["O", 0.3962, 0.9936, 0.102], ["O", 0.4343, 0.6196, 0.8449], ["O", 0.1339, 0.9164, 0.2722], ["O", 0.2895, 0.2225, 0.6749], ["Hf", 0.2086, 0.8827, 0.6269], ["Al", 0.4297, 0.6461, 0.5145], ["Hf", 0.7591, 0.0151, 0.2664], ["O", 0.6788, 0.1339, 0.9055], ["Al", 0.6531, 0.2481, 0.7824], ["Al", 0.137, 0.1676, 0.7063], ["O", 0.2078, 0.5951, 0.6971], ["Al", 0.3801, 0.6706, 0.0008], ["Al", 0.849, 0.57, 0.5696], ["Hf", 0.5467, 0.1167, 0.0868], ["O", 0.5944, 0.5271, 0.234], ["O", 0.2416, 0.1432, 0.2991], ["O", 0.4242, 0.1524, 0.9287], ["Hf", 0.056, 0.6146, 0.8158], ["O", 0.8793, 0.3084, 0.0143], ["O", 0.8615, 0.6018, 0.8137], ["O", 0.19, 0.5205, 0.202], ["O", 0.0252, 0.4636, 0.9298], ["Al", 0.1459, 0.2355, 0.2019], ["Al", 0.4116, 0.845, 0.1757], ["O", 0.0833, 0.0166, 0.7026], ["Hf", 0.4641, 0.8063, 0.7688], ["O", 0.0497, 0.3024, 0.7508], ["O", 0.6356, 0.9421, 0.1345], ["O", 0.84, 0.5917, 0.3996], ["Hf", 0.6743, 0.4879, 0.3888], ["Al", 0.3376, 0.5248, 0.7589], ["O", 0.6, 0.9097, 0.6343], ["Al", 0.0177, 0.9988, 0.1882], ["Al", 0.8138, 0.1649, 0.9939], ["Hf", 0.0555, 0.2696, 0.9435], ["Hf", 0.9083, 0.2417, 0.4046], ["O", 0.0052, 0.5516, 0.6292], ["Al", 0.2402, 0.4738, 0.0465], ["O", 0.8201, 0.3784, 0.3002], ["O", 0.9005, 0.3815, 0.5281], ["Hf", 0.183, 0.7274, 0.3024], ["Al", 0.3682, 0.2662, 0.817], ["Al", 0.2563, 0.9874, 0.3455], ["O", 0.3937, 0.5172, 0.0668], ["Al", 0.044, 0.3739, 0.5995], ["O", 0.7599, 0.1385, 0.4323], ["O", 0.9349, 0.1039, 0.9061], ["O", 0.0512, 0.3308, 0.2968], ["O", 0.5073, 0.7455, 0.0843], ["O", 0.4429, 0.1573, 0.4756], ["O", 0.7615, 0.7542, 0.98], ["O", 0.2382, 0.0199, 0.5036], ["O", 0.7457, 0.3736, 0.8019], ["O", 0.5639, 0.1077, 0.2891], ["O", 0.3421, 0.343, 0.35], ["O", 0.0806, 0.7938, 0.7399], ["O", 0.3486, 0.8159, 0.917], ["O", 0.8016, 0.7306, 0.6094], ["O", 0.5111, 0.2951, 0.1503], ["O", 0.8149, 0.907, 0.7899], ["Hf", 0.9529, 0.5068, 0.2744], ["O", 0.5918, 0.3368, 0.4217], ["O", 0.1894, 0.321, 0.0694], ["Hf", 0.8223, 0.4782, 0.9567], ["Hf", 0.6053, 0.0715, 0.4976], ["O", 0.1877, 0.1486, 0.8724], ["O", 0.1847, 0.4202, 0.5175], ["O", 0.3128, 0.6046, 0.4102], ["O", 0.6593, 0.1291, 0.6732], ["O", 0.7374, 0.1488, 0.1332], ["O", 0.8877, 0.907, 0.1484], ["O", 0.4457, 0.5242, 0.6325], ["O", 0.5763, 0.6773, 0.4633], ["O", 0.0633, 0.1356, 0.1094], ["O", 0.36, 0.8609, 0.3286], ["O", 0.6266, 0.6958, 0.768], ["Al", 0.8959, 0.7466, 0.0822], ["Al", 0.1411, 0.6014, 0.5436], ["O", 0.6383, 0.4873, 0.9756], ["O", 0.0457, 0.7229, 0.1699], ["O", 0.6853, 0.9118, 0.4115], ["O", 0.7016, 0.5086, 0.5967], ["Al", 0.6707, 0.7921, 0.526], ["O", 0.293, 0.4057, 0.8619], ["Al", 0.6723, 0.9942, 0.7756], ["Al", 0.4913, 0.2628, 0.3242], ["Hf", 0.602, 0.5072, 0.7514], ["Al", 0.2366, 0.4699, 0.3551], ["O", 0.0794, 0.2135, 0.5374], ["O", 0.1509, 0.7657, 0.4941], ["O", 0.3378, 0.9631, 0.7465], ["O", 0.3739, 0.7701, 0.6088], ["Al", 0.7782, 0.7436, 0.7853], ["O", 0.1362, 0.9229, 0.9851], ["O", 0.5135, 0.3311, 0.776], ["Hf", 0.9963, 0.9343, 0.8445], ["Al", 0.1416, 0.761, 0.0362], ["O", 0.2823, 0.7518, 0.1334]]}, "run_times": ["r²SCAN and HSE06 on the channel's crystal in our DFT code (8 atoms): 15 s on 16 vCPUs (AMD EPYC).", "melt, quench and vibrations of the glass with PET-MAD, 6 runs (108 atoms): 1,012 to 2,528 s each on 4 vCPUs (AMD EPYC, Intel Xeon).", "r²SCAN relaxation of the glass in our DFT code, 6 runs (108 atoms): 90 to 277 s each on 16 vCPUs (AMD EPYC, Intel Xeon).", "levels of the glass in our DFT code, once with HSE06 and twice with dielectric-dependent PBE0, 6 runs (108 atoms): 257 to 540 s each on 16 vCPUs (AMD EPYC, Intel Xeon).", "melt and quench of the insulator on the channel with PET-MAD, 10 runs (235 atoms): 700 to 1,082 s each on 16 vCPUs (AMD EPYC, Intel Xeon).", "r²SCAN relaxation of the stack in our DFT code, 10 runs (235 atoms): 134 to 686 s each on 16 vCPUs (AMD EPYC, Intel Xeon)."]}